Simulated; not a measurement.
{"formula": "C21H48N3NaZn", "space_group": "P1", "property": "refractive index and optical absorption", "method": {"name": "r²SCAN+rVV10 by independent particles, moved to HSE06's gap, without excitons, local fields, phonons or spin–orbit coupling", "program": "dft", "known_error": "In our tests on three crystals of molecules or rare-gas atoms the refractive index was 6 to 9% too high, partly because their relaxed cells are denser than the measured ones."}, "notes": ["The onsets rest on HSE06's gap, which is too narrow in such crystals, and leave out excitons, which lower a real edge and so take back much of that error, or reverse it. In our two tests, that gap lay 0.3 and 0.4 eV above the measured edge of absorption.", "The remaining notes are on the crystal's structure and ground state.", "In a crystal of molecules, the gap in r²SCAN+rVV10 was typically 35 to 45% narrower than by G₀W₀ in our tests."], "values": {"refractive_index_at_long_wavelengths": 1.6, "electronic_permittivity": 2.56, "refractive_index_at_589_nm": 1.62, "refractive_index_at_589_nm_by_polarisation": {"at 40° from a": 1.6, "at 51° from a": 1.61, "at 50° from c": 1.65}, "birefringence_at_long_wavelengths": 0.04, "birefringence_at_589_nm": 0.049, "abbe_number": 39, "onset_of_direct_absorption_at_1_per_μm_eV": 4.06, "onset_above_band_gap_eV": 0.05, "onset_of_direct_absorption_at_10_per_μm_eV": 5.56, "direct_absorption_at_589_nm_per_μm": 0, "efficiency_of_an_ideal_solar_cell_0.5_μm_thick_by_direct_absorption_percent": 0.0}, "structure": {"cell": {"a": 8.084, "b": 9.426, "c": 9.52, "alpha": 61.42, "beta": 78.82, "gamma": 74.48}, "sites": [["Na", "1a", 0.0123, 0.0036, -0.0059], ["Zn", "1a", 0.2472, 0.6098, 0.1367], ["C", "1a", 0.0321, 0.9282, 0.3689], ["C", "1a", 0.118, 0.3389, 0.7725], ["C", "1a", 0.157, 0.7976, 0.3264], ["C", "1a", 0.1682, 0.2854, 0.3873], ["C", "1a", 0.2888, 0.9042, 0.8096], ["C", "1a", 0.3239, 0.8556, 0.2437], ["C", "1a", 0.3274, 0.6353, 0.8104], ["C", "1a", 0.3204, 0.3676, 0.2952], ["C", "1a", 0.3509, 0.7191, 0.9063], ["C", "1a", 0.4361, 0.2612, 0.2195], ["C", "1a", 0.4225, 0.365, 0.4163], ["C", "1a", 0.5431, 0.6895, 0.9215], ["C", "1a", 0.6182, 0.0963, 0.916], ["C", "1a", 0.7895, 0.8182, 0.3523], ["C", "1a", 0.7846, 0.2905, 0.7153], ["C", "1a", 0.7977, 0.0337, 0.7147], ["C", "1a", 0.8079, 0.3758, 0.8086], ["C", "1a", 0.8535, 0.6425, 0.2087], ["C", "1a", 0.8626, 0.8737, 0.4495], ["C", "1a", 0.9256, 0.6932, 0.3102], ["C", "1a", 0.9639, 0.3808, -0.0058], ["N", "1a", 0.0808, 0.7565, 0.2271], ["N", "1a", 0.7804, 0.1151, 0.816], ["N", "1a", 0.9687, 0.306, 0.8894], ["H", "1a", 0.0855, 0.3353, 0.05], ["H", "1a", 0.0921, 0.9532, 0.4464], ["H", "1a", 0.1078, 0.4716, 0.6914], ["H", "1a", 0.0936, 0.2738, 0.3103], ["H", "1a", 0.0797, 0.3547, 0.4457], ["H", "1a", 0.1331, 0.2749, 0.6995], ["H", "1a", 0.1539, 0.9363, 0.782], ["H", "1a", 0.1885, 0.6874, 0.4427], ["H", "1a", 0.1922, 0.6584, 0.7887], ["H", "1a", 0.2342, 0.2954, 0.8358], ["H", "1a", 0.2122, 0.1592, 0.4815], ["H", "1a", 0.3006, 0.9672, 0.1292], ["H", "1a", 0.3051, 0.9735, 0.8698], ["H", "1a", 0.3633, 0.9531, 0.692], ["H", "1a", 0.3697, 0.2533, 0.1342], ["H", "1a", 0.3825, 0.8861, 0.3173], ["H", "1a", 0.3487, 0.4396, 0.4759], ["H", "1a", 0.3727, 0.5013, 0.8717], ["H", "1a", 0.4, 0.6813, 0.6911], ["H", "1a", 0.4177, 0.7612, 0.2183], ["H", "1a", 0.4601, 0.2376, 0.5115], ["H", "1a", 0.4787, 0.1332, 0.3118], ["H", "1a", 0.5527, 0.3084, 0.1553], ["H", "1a", 0.5076, 0.1532, 0.8415], ["H", "1a", 0.5418, 0.4105, 0.3601], ["H", "1a", 0.5693, 0.7552, 0.9808], ["H", "1a", 0.5988, 0.5591, 0.991], ["H", "1a", 0.6155, 0.7329, 0.8022], ["H", "1a", 0.6027, 0.153, 0.9955], ["H", "1a", 0.6159, 0.9658, 0.9902], ["H", "1a", 0.6766, 0.7647, 0.4187], ["H", "1a", 0.665, 0.3575, 0.6532], ["H", "1a", 0.6865, 0.0809, 0.6426], ["H", "1a", 0.7013, 0.3694, 0.9002], ["H", "1a", 0.7443, 0.9256, 0.2407], ["H", "1a", 0.7355, 0.5959, 0.2664], ["H", "1a", 0.7685, 0.9722, 0.4678], ["H", "1a", 0.8065, 0.9011, 0.789], ["H", "1a", 0.8004, 0.508, 0.7254], ["H", "1a", 0.8235, 0.7482, 0.0921], ["H", "1a", 0.8595, 0.3489, 0.0885], ["H", "1a", 0.886, 0.7702, 0.5692], ["H", "1a", 0.8893, 0.2991, 0.6218], ["H", "1a", 0.9138, 0.0541, 0.6332], ["H", "1a", 0.9437, 0.5164, 0.9275], ["H", "1a", 0.9466, 0.546, 0.1863], ["H", "1a", 0.9555, 0.5824, 0.4265], ["H", "1a", 1.0081, 0.0446, 0.2581]], "relaxed_in": "r²SCAN+rVV10", "starting_structure": "a measured one from the Crystallography Open Database"}, "ground_state": {"method": "r²SCAN+rVV10", "program": "dft", "energy_above_hull_meV_per_atom": 105, "magnetic_order": "none"}, "notes_on_the_results": {"notes": ["Every transition is moved up by 0.87 eV, which makes the least direct gap 4.02 eV, as in HSE06. That is also its band gap.", "The transition across r²SCAN+rVV10's least direct gap, at Γ, is weak: its Kane energy 2|p|²/m is 0.16 eV, as a mean over polarisations. No transition at that point up to 3.0 eV higher has a mean Kane energy of 1 eV.", "Some polarisation reaches 1 per μm at 4.03 eV, and at 4.52 eV all of them do, a spread of 0.49 eV. The first polarisation lies at 45° from c and the last at 32° from c, 71° apart.", "Up to 11 eV, the mean ε₂, smoothed by 0.1 eV, has a peak of 0.56 at 5.5 eV.", "The remaining notes are on the crystal's structure and ground state.", "Its volume ends 7% smaller than in the measured structure from which it began. The calculation leaves out thermal and zero-point expansion."]}, "run_times": {"this_property": ["HSE06 single point with band energies (74 atoms, 8 k-points, bands at 4 k-points): 43 s on 16 vCPUs (Intel Xeon).", "r²SCAN+rVV10 single point with independent-particle optics (74 atoms, 36 k-points, 245 bands, k·p interpolation between the k-points): 58 s on 16 vCPUs (AMD EPYC).", "r²SCAN+rVV10 single point with independent-particle optics (74 atoms, 36 k-points, 1 k-point for the optics, 99 empty bands): 90 s on 16 vCPUs (Intel Xeon).", "Together these used 51 vCPU-minutes."]}}